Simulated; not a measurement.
{"film": "amorphous In–Ga–Zn oxide (In:Ga:Zn = 1:3:2)", "defect": "a proton", "series": "Protons in whole cells of amorphous In–Ga–Zn oxides, from film to film", "method": "Plane-wave PAW DFT in our DFT code, at the one k-point (¼, ¼, ¼) and at the film's own fixed lattice. r²SCAN found the structures, with the middle of a smooth cutoff at 330 eV in the searches and then at 540 eV. HSE06, DD-PBE0 and HISS are single points at those structures, at 510 eV. DD-PBE0 has 1/ε∞ = 0.294 of exact exchange, by the film's calculated ε∞, and HISS is a double range-separated hybrid. An even number of electrons was relaxed without spin, and then tested for a lower magnetic state in r²SCAN, but not in the hybrids. \"HSE06, relaxed\" has each structure converged again in HSE06. The search alone was at the k-point (½, ½, ½). A site is named by the metals about its O in the perfect film. The proton was relaxed from three starts on every O, and from more on the lower ones, with no anneal of the film. The hydride was relaxed in holes throughout the cell, and again about the lowest. A minimum or a hop wasn't kept if its atoms that move over 0.5 Å are 20 or more, and form a chain across the cell, and so join their own images. A glass can relax for good when it's disturbed. So at low or limiting minima the defect was undone and the film relaxed, and any gain of over 0.05 eV was added back there, and at each minimum that is nearer to that film than to the first. That test can miss a gain, so a low site may still owe some of its depth to one. It can also find a gain that a form hadn't taken, which puts that form too high. At −1, H was also searched throughout the cell as a hydroxyl beside two electrons that metals trap, mostly by drawing two metals together as the O between them made way. That search was at (¼, ¼, ¼), and passed over any form whose undoing left the glass itself lower. Each such form has its own correction for images. It had no hops, so how fast it arises is unknown. The table's energies are r²SCAN single points at 540 eV on the search's structures. An O's lowest minimum may also be one that the search for hops came upon, and the low sites were searched hardest. The cell's lowest were relaxed again at 540 eV. A linear fit of ours, of the hybrids' energies to interatomic distances, then picked any further minima of charge +1 that a hybrid might put under the lowest, and up to three of those were converged too. One was passed over if it lay in another relaxed film, or if its own or a neighbour's undoing showed a gain in r²SCAN, or by that fit one of over half its depth in a hybrid. No value is the fit's. A formation energy has the Fermi level at the same method's conduction edge, with the atoms at rest, counts O from ½O₂ and H from ½H₂, and has Kumagai and Oba's correction for a charge's images, as the mean over the cell's converged structures at that charge. The level is the Fermi level at which the lowest forms that were found at the two charges tie, wherever they lie in the cell. It's counted from that edge, so one in the gap is negative. Lengths, charges and harmonic wavenumbers are r²SCAN's. In, Ga and Zn count as bonded to O within 2.65, 2.35 and 2.5 Å, and to H within 2.45, 2.2 and 2.25. A bond to O is broken or made if it passes that by 0.15 Å on both sides.", "film's_making": "The film is modelled by 8 cubic, periodic and stoichiometric cells of 168 atoms, with no surface and no hydrogen of their own. A learned potential cooled each from a melt, at 10 K/ps from 1,900 to 700 K, at no pressure. r²SCAN relaxed the cells to zero pressure, though a cube keeps a shear stress of about 1 GPa, and aged them: it put a vacancy (neutral, and +2) or a proton at each O, or a hydride beside each metal atom, relaxed, undid that and relaxed again, and kept any form that was over 0.04 eV lower with no O–O or metal–metal bond. A wider search can still find lower ones. A sputtered or ALD film isn't made so, and its structure may differ.", "known_errors": "In six cells of different compositions, r²SCAN's search for the proton went on with more starts at every O and about 70% more hops, which lowered the lowest site in one, by 0.06 eV. An anneal by a learned potential, of 32 ps at up to 900 K, then led to a deeper site in two, by 0.12 and 0.18 eV (9 and 15% of the long-range barrier), or in all six, by up to 0.5, if changes that span the cell count. None of those cells was of lowered density. Some of a site's depth in a hybrid may be a gain of the film's that r²SCAN lacks. The remaining tests were of defects at single sites in such films. Forms in five compositions were relaxed again in cells eight times as large, in r²SCAN at the lower cutoff and with no new search. Some bare vacancies then gave their electrons to the band, and fell by 0.4 to 1.5 eV (30% of r²SCAN's gap or more), so the small cell can hold forms that a film wouldn't. They were all three neutral ones whose filled level lay within 0.3 eV of the conduction edge, three of 13 from there to 0.7, and seven of nine at +1 within 0.6, but none of 13 deeper forms. With electrons kept at the defect, 39 levels moved by 0.05 eV (root mean square; 4% of that gap), and 81 formation energies by 0.06, but 20 others, in which more than five atoms move over 0.5 Å, by 0.18 (15%). At the same structures, 16 r²SCAN levels differed in VASP by 0.04 eV, and 40 formation energies by 0.07 (root mean squares; 3 and 5% of the gap). From each method's conduction edge, 29 levels lay on average 0.57 eV higher in r²SCAN than in the RPA with G₀W₀'s edge, and 0.40 higher in HSE06 (19 and 14% of G₀W₀'s gap). DD-PBE0's and HISS's differed from the RPA's by 2 and 5% of it (root mean squares), though their gaps are 17% wider. Those tests were made before the hydroxyl was searched at −1. With about twice the starts its energy stayed within 0.05 eV at 17 of 24 sites, fell at six, by up to 0.3 eV (about 25% of r²SCAN's gap), and rose at one, by 0.4. A site then also starts from the whole cell's other minima, which lowered about one in eight, by a median of 0.3 eV and up to 1.2. Others may be missed by as much. In cells eight times as large, 20 forms with two electrons trapped beside one H were relaxed again too. Five of the nine whose filled level lay over r²SCAN's conduction edge or within 0.3 eV of it gave them to the band, but none of 11 deeper ones. With their electrons kept, their levels moved by 0.05 eV (root mean square; 3% of r²SCAN's gap). With the hydroxyl, 13 r²SCAN levels differed in VASP by 0.02 eV (2% of the gap), and 11 lay on average 0.57 eV over the RPA's, HSE06's 0.36 over, DD-PBE0's 0.04 under and HISS's 0.06 over (19, 12, 1 and 2% of G₀W₀'s gap). The correction for images puts its whole charge at the H, which by a model of two point charges lowers its level by about 0.02 eV.", "lab_check": "We found no measured thermodynamic level or formation energy of this defect in an amorphous film, so those and their trends with composition are unchecked. r²SCAN and HSE06 make H a shallow donor in crystalline ZnO, In₂O₃ and β-Ga₂O₃, as H or muonium is observed to be, while DD-PBE0 and HISS put its (+1/−1) level 0.3 eV under β-Ga₂O₃'s conduction edge. In dense amorphous InGaZnO₄ each method makes the lowest H⁺ stabler than the lowest H⁻ up to the conduction edge, in all eight cells, and in HSE06 no neutral atom was stable at any of 58 sites, as measured carriers and muons imply. A hydroxyl beside two trapped electrons, which was searched after that check, is stabler than the cell's lowest H⁺ at the edge in one of them in DD-PBE0 and HISS, and in none in r²SCAN or HSE06. With no bar set, H⁻'s filled level there (at the 50 or so sites where it stood out from the valence band) was on average 27% shallower in HSE06 than a measured state that grows with H but may be OH's, and 3 to 6% deeper in HISS and DD-PBE0. Five of hydrogen's harmonic wavenumbers in crystalline ZnO and In₂O₃ were 5.3% from measured ones in r²SCAN (root mean square, with the stretches' anharmonicity taken out), which just misses our bar of 5%. HSE06's gap of amorphous InGaZnO₄ is 21% under measured ones, and DD-PBE0's and HISS's are 8 to 9% over.", "cell": {"name": "cell 5", "atoms": "In12 Ga36 Zn24 O96", "side_Å": 12.89, "film's_density_g/cm³": 5.48, "defects_per_cm³": "5e+20"}, "table_in_r²SCAN": {"columns": "the O and its metals; and at its lowest minimum, H's distances to that O and to the next in Å, the furthest move of an atom of the film in Å, and the energy. Energies are in eV, over the table's lowest.", "rows": ["72 GaZn2 0.971 2.22 1.0 0.75", "73 InGa2 0.970 2.42 0.3 0.78", "74 InGa2Zn 0.986 1.69 0.8 1.23", "75 InGaZn 1.013 1.61 0.3 0.72", "76 InGaZn2 1.053 1.44 0.9 0.33", "77 Ga2Zn 0.986 2.12 0.3 1.30", "78 InGaZn2 0.992 1.70 1.0 1.05", "79 InGa2Zn 0.974 2.08 1.0 0.90", "80 InGa2 0.977 1.99 0.2 1.59", "81 InGaZn2 0.984 1.87 1.1 0.79", "82 Ga2Zn 1.000 1.77 1.0 1.31", "83 Ga2Zn2 1.011 1.58 0.9 0.93", "84 InGaZn 0.974 2.33 0.3 1.39", "85 Ga2Zn 0.985 1.95 0.5 1.20", "86 In2GaZn 0.987 1.78 0.4 1.61", "87 InGaZn 0.988 1.71 1.8 0.28", "88 Ga2Zn 0.971 2.68 0.2 1.60", "90 InGaZn 0.974 2.01 0.8 0.42", "93 Ga2Zn 1.049 1.52 0.3 1.08", "94 Ga2Zn 1.033 1.62 0.4 1.47", "95 Ga2Zn 0.975 2.25 0.3 1.09", "96 InGa2 1.027 1.62 0.8 0.80", "97 In2Ga2 1.012 1.61 0.9 1.71", "98 InGaZn2 1.020 1.57 0.5 0.54", "99 In2Ga 1.003 1.80 0.6 0.84", "100 InGa2 1.004 1.72 2.0 1.11", "101 Ga2Zn 1.010 1.72 0.9 1.14", "102 Ga2Zn 0.992 1.81 1.0 1.06", "103 In2Zn2 0.969 2.67 1.3 0.78", "104 Ga2Zn 1.010 1.53 1.0 0.85", "105 In2Zn 0.988 1.75 0.4 0.58", "106 InGa2Zn 0.988 1.64 1.0 0.64", "107 InGaZn 0.990 1.78 1.1 1.30", "108 In2Ga2 0.976 2.18 1.3 1.62", "109 InGa2 0.977 2.08 0.9 2.03", "110 InGaZn 0.996 1.74 0.9 0.89", "111 InZn2 0.969 2.37 0.3 0.45", "113 Ga2Zn 0.981 2.13 0.5 1.08", "114 In2Ga 0.980 2.00 0.6 0.27", "115 Ga2Zn 0.984 1.90 0.2 0.76", "116 GaZn2 0.981 1.80 1.0 0.62", "117 InGaZn2 0.982 2.11 0.7 1.62", "118 Ga2Zn 0.969 1.98 1.0 1.40", "119 InGaZn2 1.014 1.55 0.6 0.62", "120 GaZn3 1.005 1.66 1.4 0.60", "121 InGa2 0.988 1.83 0.4 1.28", "122 InGa2 0.985 2.09 0.4 1.76", "123 InGa2 0.983 1.87 0.3 1.41", "124 Ga2Zn 0.988 1.83 0.9 1.00", "125 In2GaZn 0.972 2.39 0.5 1.07", "126 Ga3 0.966 2.40 0.6 1.15", "127 Ga2Zn2 0.986 1.81 1.1 1.42", "128 In2Ga 0.975 2.81 0.3 1.29", "129 InGaZn2 0.981 2.04 0.7 1.81", "130 InGa2 0.986 1.88 0.6 1.04", "131 Ga2Zn 0.969 2.37 0.4 0.41", "132 Ga2Zn 0.971 2.46 0.7 0.69", "133 In2GaZn 0.985 2.04 0.5 1.56", "134 InGaZn2 0.969 2.72 1.1 1.18", "135 InGa2 0.981 2.02 0.4 1.33", "136 Ga3 0.973 2.37 0.9 0.58", "137 Ga2Zn 0.971 2.38 1.1 0.73", "138 In3Zn 1.001 1.70 0.8 1.18", "139 InGaZn 0.971 2.41 0.2 0.84", "140 Ga2 0.968 2.25 1.3 0.00", "141 Ga2Zn 0.987 1.76 0.8 1.01", "142 Ga3 0.997 1.66 1.0 0.92", "143 Ga3 0.989 1.80 0.9 1.14", "144 InGaZn 0.993 1.75 0.3 0.77", "145 InGaZn 0.985 2.14 1.0 0.78", "146 InGaZn 1.019 1.50 0.4 0.88", "147 In2Ga 0.974 2.18 0.5 0.95", "148 GaZn3 0.987 1.86 0.9 1.28", "149 Ga2Zn 1.008 1.65 1.1 1.32", "150 GaZn2 1.031 1.54 0.3 0.77", "151 InGaZn2 1.040 1.57 0.9 1.61", "152 InZn3 0.984 1.94 1.3 0.92", "153 GaZn2 0.973 2.31 0.5 0.50", "154 InGaZn 0.973 1.93 1.4 0.71", "155 Ga2Zn 1.017 1.54 1.3 0.68", "156 InGa2 0.975 2.12 0.3 1.64", "157 GaZn3 0.978 1.94 0.7 0.33", "158 Ga2Zn2 0.991 1.79 1.1 1.26", "159 In2Ga 1.059 1.46 0.9 1.09", "160 Ga3 0.991 2.02 0.5 1.99", "161 Ga3Zn 1.003 1.82 0.6 1.90", "162 Ga2Zn 0.974 1.91 0.4 0.63", "163 InGa2 0.983 2.00 0.8 1.09", "164 Ga2Zn 0.981 2.15 0.3 1.41", "165 Ga2Zn 0.977 2.56 0.2 1.25", "166 Ga2Zn 0.997 1.69 0.9 1.42", "167 Zn4 0.973 2.35 1.1 0.57"], "mean_eV": 1.04, "standard_deviation_eV": 0.42, "mean_by_metals_eV": {"GaZn2": "0.66 at 4 sites", "GaZn3": "0.74 at 3 sites", "InGaZn": "0.82 at 11 sites", "In2Ga": "0.89 at 5 sites", "InGa2Zn": "0.92 at 3 sites", "InGaZn2": "1.06 at 9 sites", "Ga2Zn": "1.08 at 24 sites", "Ga3": "1.16 at 5 sites", "Ga2Zn2": "1.20 at 3 sites", "InGa2": "1.32 at 12 sites", "In2GaZn": "1.41 at 3 sites"}}, "O_on_which_no_minimum_was_kept": {"Ga3": 1, "Ga3Zn": 1, "InGa2": 1, "Ga2Zn2": 1}, "cell's_gap_eV": {"r²SCAN": 1.63, "HSE06": 2.81, "DD-PBE0": 3.96, "HISS": 3.77, "HSE06, relaxed": 2.85}, "lowest_at_charge_+1": [{"site": "O 140 (Ga2)", "its_metals_in_the_perfect_film_(and_how_many_O_each_has)": "Ga at 1.81 Å (4 O), Ga at 1.82 Å (4 O)", "hydrogen_is": "a hydroxyl", "hydrogen": [{"nearest_O_Å": 0.968, "next_O_Å": 2.25, "between_those_O_Å": 3.2, "nearest_O's_metals": "Ga at 1.88 Å (5 O), In at 2.59 Å (6 O)", "Bader_charge_e": 0.57}], "H's_wavenumbers_cm⁻¹": [3694, 994, 492], "film's_change": {"furthest_move": "Ga by 1.34 Å", "move_over_0.5_Å": "1 Ga and 2 O", "bonds_broken": "1 In–O and 1 Ga–O", "bonds_made": "2 Ga–O"}, "atoms_within_3.5_Å_xyz": "H 0.00 0.00 0.00; O 0.19 -0.92 0.23; O -0.49 2.19 -0.10; Ga -0.41 -2.02 -1.17; Zn 0.29 1.98 1.71; O 1.75 0.71 2.17; O -1.83 -1.02 -2.02; In 0.07 -0.94 2.82; Ga 0.26 2.58 -1.76; O -0.79 0.96 3.09; Zn 3.18 0.21 0.98; Ga -2.37 2.54 -0.10; O -0.67 1.61 -3.03", "formation_energy_eV": {"r²SCAN": -1.08, "HSE06": -0.82, "DD-PBE0": -0.35, "HISS": -0.45, "HSE06, relaxed": -0.79}}, {"site": "O 114 (In2Ga)", "its_metals_in_the_perfect_film_(and_how_many_O_each_has)": "Ga at 1.86 Å (5 O), In at 2.03 Å (5 O), In at 2.20 Å (6 O)", "hydrogen_is": "a hydroxyl", "hydrogen": [{"nearest_O_Å": 0.98, "next_O_Å": 2.0, "between_those_O_Å": 2.98, "nearest_O's_metals": "Ga at 1.92 Å (5 O), In at 2.18 Å (5 O)", "Bader_charge_e": 0.61}], "H's_wavenumbers_cm⁻¹": [3454, 1079, 745], "film's_change": {"furthest_move": "O by 0.59 Å", "move_over_0.5_Å": "1 O", "bonds_broken": "1 In–O", "bonds_made": "1 Ga–O"}, "atoms_within_3.5_Å_xyz": "H 0.00 0.00 0.00; O 0.87 0.11 -0.44; O -1.79 -0.19 0.88; Ga 1.95 1.52 0.31; In 0.30 0.31 -2.53; O 0.19 2.53 0.85; Zn -1.38 1.54 1.70; O -0.94 1.80 -1.81; O 0.34 -2.09 1.92; Ga -1.48 -1.72 1.82; O 0.17 -2.85 -1.02; Ga 1.22 -2.98 0.51; Ga -0.94 3.09 -0.54", "formation_energy_eV": {"r²SCAN": -0.81, "HSE06": -0.57, "DD-PBE0": -0.08, "HISS": -0.15, "HSE06, relaxed": -0.55}}], "lowest_H⁻_at_charge_−1,_from_156_starts": [{"hydrogen_is": "H on metal", "hydrogen": [{"nearest_O_Å": 2.438, "its_metals": "Ga at 1.56 Å (4 O), Zn at 2.00 Å (4 O)", "Bader_charge_e": -0.42}], "H's_wavenumbers_cm⁻¹": [1916, 754, 644], "film's_change": {"furthest_move": "O by 1.06 Å", "move_over_0.5_Å": "1 O", "bonds_broken": "1 Ga–O", "bonds_made": "1 Ga–O"}, "atoms_within_3.5_Å_xyz": "H 0.00 0.00 0.00; Ga 1.17 1.04 -0.10; Zn -1.78 -0.50 0.78; O -1.70 -1.51 -0.88; O -0.57 -0.24 2.37; O 0.06 2.47 -0.96; O 2.28 0.13 1.37; O 2.01 0.71 -1.69; O -2.41 1.36 0.79; Ga 1.11 -0.81 2.55; Zn -1.82 2.13 -1.00; Zn -1.21 1.57 2.46; In -1.38 -0.78 -2.86; O 2.10 2.59 0.51", "formation_energy_eV": {"r²SCAN": 0.79, "HSE06": 0.62, "DD-PBE0": 0.14, "HISS": 0.26, "HSE06, relaxed": 0.59}}, {"hydrogen_is": "H on metal", "hydrogen": [{"nearest_O_Å": 2.487, "its_metals": "Zn at 1.67 Å (4 O), Ga at 1.83 Å (5 O)", "Bader_charge_e": -0.49}], "H's_wavenumbers_cm⁻¹": [1556, 853, 650], "film's_change": {"furthest_move": "O by 1.69 Å", "move_over_0.5_Å": "2 O and 1 Ga", "bonds_broken": "1 In–O and 2 Ga–O", "bonds_made": "1 In–O and 1 Zn–O"}, "atoms_within_3.5_Å_xyz": "H 0.00 0.00 0.00; Zn -1.00 -1.26 -0.46; Ga 1.29 0.74 1.06; O 1.58 1.88 -0.40; O 0.31 -0.13 2.54; Ga 0.53 1.64 -1.92; O 2.50 -0.75 0.84; O 0.72 0.04 -2.74; O -1.20 2.18 -1.43; O 0.29 -2.86 -0.35; O -0.22 2.42 1.66; O -1.75 -2.00 1.35; O -2.89 -0.55 -0.56; Ga 1.94 -2.42 0.20; Ga -1.04 3.10 0.19; Zn -0.50 -1.85 2.90", "formation_energy_eV": {"r²SCAN": 0.78, "HSE06": 0.65, "DD-PBE0": 0.16, "HISS": 0.27, "HSE06, relaxed": 0.61}}], "level_(+1/−1)_with_H⁻_alone_at_−1,_from_the_conduction_edge_eV": {"r²SCAN": 0.93, "HSE06": 0.72, "DD-PBE0": 0.24, "HISS": 0.35, "HSE06, relaxed": 0.69}, "methods_agree_on_its_sign": true, "lowest_hydroxyls_beside_two_trapped_electrons_at_charge_−1,_from_387_starts": [{"hydrogen_is": "a hydroxyl", "hydrogen": [{"nearest_O_Å": 1.009, "next_O_Å": 1.6, "between_those_O_Å": 2.61, "nearest_O's_metals": "Zn at 2.03 Å (4 O), Zn at 2.14 Å (4 O), In at 2.37 Å (6 O)", "Bader_charge_e": 0.61}], "trapped_electrons": {"of_the_highest_filled_level": "In with 4 O has 21% (and gains 0.67 e), Ga with 3 O has 16% (and gains 0.53 e)", "closest_of_those_metals": "In–Ga at 2.70 Å, against 3.66 in the perfect film"}, "H's_wavenumbers_cm⁻¹": [2853, 1289, 967], "film's_change": {"furthest_move": "O by 2.83 Å", "move_over_0.5_Å": "7 O, 3 Ga and 1 In", "bonds_broken": "2 In–O, 3 Ga–O and 1 Zn–O", "bonds_made": "1 In–O and 3 Zn–O"}, "atoms_within_3.5_Å_xyz": "H 0.00 0.00 0.00; O -0.69 -0.09 -0.73; O 1.21 0.06 1.04; Zn 0.35 1.25 -1.84; In -1.78 -1.68 0.64; O -1.35 -0.47 2.24; Ga 0.31 0.08 2.65; Zn -2.20 1.42 -0.64; Zn 2.13 -1.67 0.78; O 0.11 -2.83 0.45; O 1.73 2.22 -0.77; Ga 2.71 1.32 0.61; O -0.89 2.65 -1.28; O -2.66 1.96 1.12", "formation_energy_eV": {"r²SCAN": 0.61, "HSE06": 0.33, "DD-PBE0": -0.13, "HISS": 0.05, "HSE06, relaxed": 0.27}, "notes": ["The film doesn't go back once this form is undone, but in r²SCAN stays 0.76 eV over where it began, which could hide a gain of its own."]}, {"hydrogen_is": "a hydroxyl", "hydrogen": [{"nearest_O_Å": 0.97, "next_O_Å": 2.23, "between_those_O_Å": 3.03, "nearest_O's_metals": "Zn at 2.00 Å (4 O), Ga at 2.14 Å (5 O), In at 2.46 Å (6 O)", "Bader_charge_e": 0.59}], "trapped_electrons": {"of_the_highest_filled_level": "In with 4 O has 29% (and gains 0.85 e), Ga with 5 O has 10% (and gains 0.21 e)", "closest_of_those_metals": "In–Ga at 2.81 Å, against 3.47 in the perfect film"}, "H's_wavenumbers_cm⁻¹": [3660, 819, 698], "film's_change": {"furthest_move": "O by 1.83 Å", "move_over_0.5_Å": "3 O", "bonds_broken": "2 In–O and 1 Zn–O", "bonds_made": "1 In–O, 1 Ga–O and 1 Zn–O"}, "atoms_within_3.5_Å_xyz": "H 0.00 0.00 0.00; O 0.26 -0.57 0.74; O 0.22 2.13 -0.63; Zn -1.08 -1.51 1.90; Ga 1.12 -2.47 0.26; Ga -0.55 2.68 0.98; In 2.28 0.32 1.81; O 0.72 1.74 2.30; O 2.85 0.84 -0.21; O 1.96 -1.77 -1.46; Ga 1.85 2.03 -1.53; In -1.11 -2.61 -1.44; O -1.82 -0.74 -2.57; O -3.23 0.32 -0.08; O 2.58 -1.67 1.23", "formation_energy_eV": {"r²SCAN": 0.71, "HSE06": 0.51, "DD-PBE0": 0.1, "HISS": 0.41, "HSE06, relaxed": 0.48}}, {"hydrogen_is": "a hydroxyl", "hydrogen": [{"nearest_O_Å": 0.991, "next_O_Å": 1.75, "between_those_O_Å": 2.73, "nearest_O's_metals": "Zn at 1.97 Å (4 O), Ga at 2.07 Å (5 O), In at 2.45 Å (6 O)", "Bader_charge_e": 0.62}], "trapped_electrons": {"of_the_highest_filled_level": "In with 4 O has 24% (and gains 0.79 e), Zn with 3 O has 16% (and gains 0.32 e)", "closest_of_those_metals": "In–Zn at 2.66 Å, against 3.00 in the perfect film"}, "H's_wavenumbers_cm⁻¹": [3222, 1134, 939], "film's_change": {"furthest_move": "O by 1.50 Å", "move_over_0.5_Å": "4 O and 2 Zn", "bonds_broken": "2 In–O and 3 Zn–O", "bonds_made": "2 Ga–O and 3 Zn–O"}, "atoms_within_3.5_Å_xyz": "H 0.00 0.00 0.00; O -0.85 0.51 -0.07; O 1.66 -0.56 0.06; Zn 0.04 2.22 -0.50; O -0.68 -1.96 -1.06; Ga -1.98 -0.64 -1.37; O -0.22 -1.73 1.90; In 0.87 -2.59 0.24; In -2.03 -0.52 1.80; Zn 1.97 -0.51 1.97; O 1.08 1.16 2.42; Ga 2.86 -0.55 -1.29; O 1.86 0.07 -2.75; O -3.23 -0.96 0.06; O -2.12 0.72 -2.61", "formation_energy_eV": {"r²SCAN": 0.74, "HSE06": 0.52, "DD-PBE0": 0.08, "HISS": 0.38, "HSE06, relaxed": 0.48}, "notes": ["The film doesn't go back once this form is undone, but in r²SCAN stays 0.10 eV over where it began, which could hide a gain of its own."]}], "that_level_with_the_lower_of_H⁻_and_a_hydroxyl_beside_two_trapped_electrons_eV": {"r²SCAN": 0.85, "HSE06": 0.58, "DD-PBE0": 0.11, "HISS": 0.25, "HSE06, relaxed": 0.53}, "methods_agree_on_that_one's_sign": true, "notes": ["The defect was undone at 47 minima of charge +1, and the film gained under 0.05 eV at each."], "run_times": ["rough r²SCAN relaxations of a search, in our DFT code, 176 runs (168 to 169 atoms): 117 to 3,535 s each on 4 vCPUs (AMD EPYC, Intel Xeon).", "r²SCAN single points at the search's sites, with the search for lower states, in our DFT code, 4 runs (169 atoms): 82 to 96 s each on one H200.", "r²SCAN relaxation and single point, in our DFT code, 6 runs (169 atoms): 13 to 18 s each on one H200.", "single points in HSE06, DD-PBE0, HISS, with the search for lower states, in our DFT code, 18 runs (168 to 169 atoms): 38 to 66 s each on one H200.", "HSE06 relaxation and single point, in our DFT code, 7 runs (168 to 169 atoms): 23 to 28 s each on one H200.", "r²SCAN relaxation and single point, in our DFT code, 7 runs (168 to 169 atoms): 179 to 670 s each on 8 vCPUs (AMD EPYC, Intel Xeon).", "rough r²SCAN relaxations of a search, in our DFT code (168 atoms): 69 s on 8 vCPUs (AMD EPYC).", "single points in r²SCAN, HSE06, DD-PBE0, HISS, with the search for lower states, in our DFT code (168 atoms): 118 s on one H200.", "single points in HSE06, with the search for lower states, in our DFT code (168 atoms): 45 s on one H100.", "the whole cell's rough r²SCAN force constants, by finite differences, in our DFT code, 15 runs (169 atoms): 122 to 181 s each on one H200.", "r²SCAN saddle search and single point, in our DFT code, 11 runs (169 atoms): 13 to 23 s each on one H200.", "HSE06 saddle search and single point, in our DFT code, 11 runs (169 atoms): 26 to 40 s each on one H200.", "the molecule H₂ in each method, in our DFT code (2 atoms): 68 s on one H200.", "r²SCAN saddle search and single point, in our DFT code, 2 runs (169 atoms): 192 to 217 s each on 8 vCPUs (AMD EPYC).", "single points in HSE06, DD-PBE0, HISS, with the search for lower states, in our DFT code, 5 runs (169 atoms): 39 to 53 s each on one H100.", "HSE06 saddle search and single point, in our DFT code, 2 runs (169 atoms): 25 to 41 s each on one H100.", "the whole cell's rough r²SCAN force constants, by finite differences, in our DFT code, 2 runs (169 atoms): 130 to 145 s each on one H100.", "r²SCAN force constants by finite differences, in our DFT code, 6 runs (169 atoms): 12 to 16 s each on one H200.", "HSE06 relaxation and single point, in our DFT code, 3 runs (169 atoms): 25 to 34 s each on one H100.", "r²SCAN force constants by finite differences, in our DFT code, 3 runs (169 atoms): 640 to 1,106 s each on 8 vCPUs (Intel Xeon)."]}